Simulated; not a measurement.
{"formula": "PaPu2Zn6", "space_group": "R-3m", "property": "relaxed structure and formation energy", "method": {"name": "r²SCAN", "program": "dft", "known_error": "On compounds of Pa to Cm in our tests, with or without rVV10, it missed over 50 measured formation enthalpies by 0.07 to 0.08 eV per atom and 147 volumes by 2.2% on average."}, "notes": ["A learned potential took the relaxation's first steps, and DFT finished it. No distortion of lower symmetry was looked for, except any that an order of spins or orbitals brings, so the crystal may be unstable against one.", "The values with spin–orbit coupling rest on a further run, with no atom moved and the spins started along c. All the others leave it out. With Pa to Cm we haven't tested the coupling's effect on the formation energy against measurement, and it can differ much between functionals and between programs.", "The hull is built from a list of measured and predicted phases of these elements, in the same method. Most of those were relaxed by a learned potential and then loosely by DFT, which in a few left the potential's cell as it was.", "In our tests the cohesive energies of Th to Cm missed by up to 1 eV per atom.", "The density takes Pu's mass number as 244.", "The states at the Fermi level are averaged over about 0.1 eV.", "Our list of phases has no other structure of this formula, so none was compared.", "Few compounds of Pa have been made, so a missing competing phase is likelier than usual.", "A partly filled 5f shell has several states in r²SCAN, and a calculation can end in one that is up to 0.1 eV per atom above the lowest, with another gap and another ranking of the magnetic orders. In our tests, r²SCAN's volumes for metals with moments on uranium, plutonium or americium ran from 6% too small to 15% too large.", "The moments on protactinium and plutonium are the spins alone, without the orbital moment, which opposes the spin and is usually as large or larger. The real moments on protactinium and plutonium, and their order, may be quite different, and in many such metals they vanish. With five 5f electrons plutonium's real moment is about 1 μB at most, and with six it is zero, so a larger spin here doesn't mean a larger real moment.", "Protactinium and plutonium have no stable isotopes, so this crystal is radioactive.", "DFT can miss strong correlation in the 5f bands of protactinium and plutonium, so the real states at the Fermi level may be quite different.", "r²SCAN can give a metal moments that are too large, or that the real one lacks, and can choose the wrong order."], "values": {"formation_energy_eV_per_atom": -0.287, "energy_above_hull_meV_per_atom": 0, "cohesive_energy_eV_per_atom": 2.7, "band_gap_eV": 0.0, "states_at_fermi_level_per_eV_per_atom": 0.41, "unenhanced_sommerfeld_coefficient_mJ_per_K2_per_mol_of_atoms": 0.96, "density_g_per_cm3": 11.05, "volume_Å3_per_atom": 18.55, "magnetic_order": "ferromagnetic", "kind_of_order_is_decided_in_this_method": true, "net_moment_μB_per_formula_unit": 12.41, "formation_energy_with_spin_orbit_eV_per_atom": -0.276, "band_gap_with_spin_orbit_eV": 0.0, "states_at_fermi_level_with_spin_orbit_per_eV_per_atom": 0.49, "dimensions_of_bonding": 3, "is_polar": false, "nearest_neighbours_Å": {"Zn–Zn": 2.69, "Pa–Pu": 2.83}, "neighbours": {"Pa": "2 Pu at 2.83 Å and 12 Zn at 3.09 Å", "Pu": "1 Pa at 2.83 Å, 12 Zn (6 at 3.06 and 6 at 3.09 Å) and 1 Pu at 3.06 Å", "Zn": "5 Zn (2 at 2.69, 1 at 2.76 and 2 at 2.91 Å), 4 Pu (2 at 3.06 and 2 at 3.09 Å) and 2 Pa at 3.09 Å"}, "lowest_mixture_of_other_formulas": [{"formula": "PuZn2", "space_group": "P6/mmm", "share_of_atoms": 0.667, "formation_energy_eV_per_atom": -0.318, "structure_is_by_analogy": true}, {"formula": "Pa3Zn22", "space_group": "I4_1/amd", "share_of_atoms": 0.253, "formation_energy_eV_per_atom": -0.163, "structure_is_by_analogy": true}, {"formula": "Pa", "share_of_atoms": 0.081}], "energy_above_that_mixture_meV_per_atom": -34}, "structure": {"cell": {"a": 8.141, "c": 8.727}, "sites": [["Pa", "3a", 0, 0, 0], ["Pu", "6c", 0, 0, 0.3249], ["Zn", "18g", 0.3303, 0, 0.5]], "relaxed_in": "r²SCAN", "before_relaxation": {"source": "a calculated one from the Alexandria database", "space_group": "R-3m", "cell": {"a": 8.197, "c": 8.777}, "sites": [["Pa", "3a", 0, 0, 0], ["Pu", "6c", 0, 0, 0.3261], ["Zn", "18g", 0.3306, 0, 0.5]]}}, "notes_on_the_results": {"notes": ["The formation energy is relative to tetragonal Pa, distorted δ-Pu (not its usual form, antiferromagnetic in r²SCAN, unlike the real metal) and hcp Zn.", "The PuZn₂ in the mixture lies 40 meV per atom below a measured form, which is in space group Fd-3m (COD 1523419)."]}, "run_times": {"relaxation_and_ground_state": ["The learned potential PET-OMat, first guess at the structure, which DFT may not use (9 atoms): 7 s on 4 vCPUs (Intel Xeon).", "r²SCAN single point, 6 runs (spin-polarised): from 34 s (9 atoms, 80 k-points) to 2.0 min (9 atoms, 196 k-points, light settings) on 4 vCPUs (Intel Xeon), summing to 8.7 min.", "r²SCAN single point, 9 runs (spin-polarised): from 43 s (9 atoms, 540 k-points) to 4.6 min (36 atoms, 176 k-points) on 16 vCPUs, summing to 16 min.", "r²SCAN relaxation, 4 runs (spin-polarised): from 81 s (9 atoms, 250 k-points, 6 steps) to 34 min (36 atoms, 176 k-points, 5 steps) on 16 vCPUs (Intel Xeon), summing to 47 min.", "r²SCAN single point with band energies (9 atoms, 704 k-points, bands at 155 k-points, spin-polarised): 85 s on 16 vCPUs (Intel Xeon).", "r²SCAN single point with density of states (9 atoms, 128 k-points, 1,024-point k-mesh for the density of states, spin-polarised): 23 s on 16 vCPUs (Intel Xeon).", "r²SCAN+SOC single point with density of states (9 atoms, 128 k-points, 1,024-point k-mesh for the density of states): 2.8 min on 16 vCPUs (Intel Xeon).", "Together these used 19 vCPU-hours."]}}